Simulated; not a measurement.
{"formula": "Y6CO3N2", "space_group": "C2/m", "property": "band gap", "method": {"name": "HSE06, without phonons or spin–orbit coupling", "program": "dft", "known_error": "In our tests HSE06 closed several narrow gaps, of up to 0.3 eV, and an optical one of 0.75 eV. A zero can also be false where the real crystal has a lower symmetry."}, "notes": ["The calculation keeps the crystal's symmetry, so it could miss a gap that needs orbitals or charges to order, or atoms to pair."], "structure": {"cell": {"a": 5.981, "b": 10.362, "c": 5.97, "beta": 109.49}, "sites": [["Y", "4i", 0.2531, 0, 0.7578], ["Y", "8j", 0.2473, 0.1669, 0.2414], ["C", "2a", 0, 0, 0], ["O", "2d", 0, 0.5, 0.5], ["O", "4h", 0, 0.166, 0.5], ["N", "4g", 0, 0.3333, 0]], "relaxed_in": "r²SCAN", "starting_structure": "a guess, made by putting other elements into another crystal's structure, and relaxing or resizing it with learned potentials"}, "values": {"band_gap_eV": 0.0}, "ground_state": {"method": "r²SCAN", "program": "dft", "energy_above_hull_meV_per_atom": 3, "band_gap_eV": 0.0, "magnetic_order": "none"}, "run_times": {"this_property": ["HSE06 single point with band energies (12 atoms, 100 k-points, bands at 8 k-points): 2.7 min on 16 vCPUs (AMD EPYC)."]}}